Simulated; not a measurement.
{"formula": "Sr2TiO4", "space_group": "I4/mmm", "property": "core-level binding energy in X-ray photoemission", "of": {"line": "Ti 2p3/2"}, "method": {"name": "HSE06 without the valence electrons' spin–orbit coupling, with a core electron taken out of one atom in a supercell of 63 atoms, and the valence electrons relaxed (ΔSCF)", "program": "dft", "known_error": "In our tests without moments, this calculation in HSE06 missed 25 measured lines of B to Ti by 0.45 eV on average, mostly on the low side."}, "notes": ["The hole leaves the supercell charged. The DFT code adds 0.48 eV for its periodic images, with the electrons' permittivity of 4.4 to 4.6 that it gives in r²SCAN.", "Counted from the valence band's top, an energy tells as much of that top as of the atom's charge, and a spectrum that is counted from the Fermi level would lie higher.", "The energies are the calculation's own, with no measured line to set their scale. In the supercell, the DFT code's search for a lower state of the electrons was off. Satellites, vibrations and surfaces are left out.", "The remaining notes are on the crystal's structure and ground state.", "The gap in r²SCAN is typically 20 to 30% too narrow, by our tests."], "caution": "The crystal's structure or ground state is in some doubt; see the notes after the results.", "values": {"binding_energy_from_the_valence_band_top_eV": 455.27, "counted_from": "the valence band's top"}, "structure": {"cell": {"a": 3.889, "c": 12.586}, "sites": [["Sr", "4e", 0, 0, 0.3547], ["Ti", "2a", 0, 0, 0], ["O", "4c", 0, 0.5, 0], ["O", "4e", 0, 0, 0.1578]], "relaxed_in": "r²SCAN", "starting_structure": "a measured one from the Crystallography Open Database"}, "ground_state": {"method": "r²SCAN", "program": "dft", "energy_above_hull_meV_per_atom": 0, "magnetic_order": "none"}, "notes_on_the_results": {"notes": ["The same calculation in plain r²SCAN gives 458.05 eV. Part of that difference is the core's own, and alike in all of the element's crystals.", "The energies include +0.08 eV, by which a finer search of the k-points moves their zero in the ground state's own functional.", "The remaining notes are on the crystal's structure and ground state.", "Learned potentials relaxed some other structures of this formula and put them higher, and DFT didn't calculate them, so one may still be lower."]}, "run_times": {"this_property": ["HSE06 single point (7 atoms, 36 k-points): 6 s on 16 vCPUs (AMD EPYC).", "r²SCAN DFPT permittivity and Born charges with their ground state (7 atoms, 243 k-points, 400-point k-mesh for the field's response in a reduced basis): 45 s on 16 vCPUs (AMD EPYC).", "pydefect, image-charge correction: 4 s on 4 vCPUs (AMD EPYC).", "HSE06 ΔSCF core-level binding energy from a ground state and a spin-polarised core-hole run (63 atoms, 4 k-points): 8.9 min on 16 vCPUs (AMD EPYC).", "r²SCAN single point (7 atoms, 36 k-points): 3 s on 4 vCPUs (AMD EPYC).", "r²SCAN ΔSCF core-level binding energy from a ground state and a spin-polarised core-hole run (63 atoms, 4 k-points): 24 s on 16 vCPUs (AMD EPYC).", "Together these used 2.7 vCPU-hours."]}}